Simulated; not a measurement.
{"material": "amorphous SiO₂/largely crystalline HfO₂ with an oxide layer of 75% B and 25% Sm", "family": "dipole layers between amorphous silica and largely crystalline hafnia", "design": {"dopant": "Sm", "codopant": "B", "share": 75}, "added_cations_1e14_per_cm2": {"B": 5.44, "Sm": 1.81}, "method": "Learned potentials made this structure. NEP89 quenched the two films, and PET-MAD relaxed them, and then, with every mass set to 25 u, melted the middle of the stack at 5000 K, held it at 3200 K for 4.5 ps, cooled it to 1400 K in 9 ps and then to 100 K, and relaxed it. r²SCAN in our DFT code at 500 eV (PAW, Γ point, dipole correction) then relaxed it for up to 12 steps, towards 0.12 eV/Å. Atoms tagged 0 stayed where the potentials put them, and those tagged 2 moved as one body. The undoped stacks' and crystalline oxides' values were calculated beforehand in our DFT code, with the same PAW files. A threshold shift is the vacuum step of a blank, which is the same stack with a layer of HfO₂, less this stack's. The learned potential is poor for open 4f shells, so it melted Y in place of Sm, and only the DFT relaxation tells the two apart. There Sm is trivalent, with its 4f electrons held in the core, so their levels are left out of the gap.", "check_against_measurements": "This method missed its check: for six elements, differences between mean shifts were 0.32 V off, where 0.25 was allowed and predicting no change gives 0.44. That supports a large change's direction, and not its size. The other quantities are unchecked. No measured shift was compared for B. No measured shift was compared for Sm.", "limits": "There is no silicon channel, gate metal or fixed charge, and the layer was put at the interface by hand. The potentials have no explicit long-range electrostatics. PET-MAD's energies favour large dipoles more than r²SCAN's do, so it probably exaggerates differences between layers. The slab's free faces can set its gap. The melt's height is fixed by an assumed volume for each oxide, which the added thickness mostly repeats.", "note": "This is one small glass. Its step scatters from glass to glass by 0.6 to 1.2 V, depending on the layer, so only the mean of many is a prediction. A state's shares are as our DFT code divides it among the atoms, and another division would give other shares.", "caution": "Some of these results are doubtful; see the notes after them.", "zero_of_the_shifts": "The blank only adds HfO₂ to HfO₂, which should shift nothing, yet its vacuum step lies 0.26 ± 0.05 V from that of the stack with no layer, for an unknown cause. So the zero of these shifts is unsure by about that much, and those from the blank were mostly more negative than the measured ones. This layer's mean shift is negative from the blank and positive from the stack with no layer, so the calculation doesn't show which way it moves a threshold.", "threshold_shift_of_all_cells_V": {"mean": -0.208, "standard_error": 0.078, "cells": 127, "mean_from_the_stack_with_no_layer": 0.052}, "r2SCAN": {"vacuum_step_hafnia_less_silica_eV": 0.241, "slab_gap_eV": 2.84, "highest_filled_state_shares": {"Si": 0.0, "O": 0.94, "Hf": 0.03, "B": 0.02, "Sm": 0.01}, "lowest_empty_state_shares": {"Si": 0.43, "O": 0.56, "Hf": 0.0, "B": 0.0, "Sm": 0.0}, "threshold_shift_V": -1.093, "largest_force_left_eV_per_angstrom": 0.101, "dopants": {"B": {"effective_coordination_number": 2.94, "oxygen_bond_angstrom": 1.372, "share_of_its_oxygens_on_Si": 0.29, "share_of_its_oxygens_on_Hf": 0.65}, "Sm": {"effective_coordination_number": 5.54, "oxygen_bond_angstrom": 2.335, "share_of_its_oxygens_on_Si": 0.45, "share_of_its_oxygens_on_Hf": 0.73}}, "Si_O_Si_bridges": 41, "oxygens_on_one_Si": 13, "O_O_bonds": 0}, "structure_from_the_learned_potentials": {"cell_angstrom": [10.5, 10.5, 29.0], "elements": "Si O Si O O O O O O Si O O O O Si Si O Si O Si O O O O Si O Si Si O O Si O O Si Si Si O O O Si O Si O O O Si Si Si Si O O O O O O O O O O O Si Si O O Si O O Si O O O O O O O Hf Hf O O Hf O O O Hf O O Hf O Hf O O Hf O Hf O O Hf Hf O O Hf O O Hf O O O O Hf Hf Hf O O O O O Hf O Hf O O O O O O O O Hf Hf O O O Hf Hf Hf O O O O O O Hf Hf O B B B O O O O O B O O O O Sm B O O O B Sm", "tags": "00010100001101010001111001111001111101100101001000011001000111011110001111212111112121212121211111221211212122221112212222211211122122121222122211111111111111111111", "positions_angstrom": [[9.522, 5.212, 6.566], [1.116, 10.161, 7.777], [8.882, 2.516, 6.559], [1.993, 9.365, 15.194], [2.77, 6.05, 5.734], [8.603, 3.593, 12.795], [8.828, 3.955, 5.782], [6.67, 3.954, 9.132], [2.35, 8.626, 5.852], [1.227, 9.735, 6.187], [8.264, 5.607, 17.038], [10.276, 5.583, 12.399], [7.623, 1.512, 6.292], [4.51, 8.338, 10.176], [9.323, 7.994, 6.506], [3.408, 4.44, 9.299], [2.025, 3.406, 5.471], [4.542, 7.228, 9.017], [2.175, 1.933, 7.522], [2.823, 0.599, 11.605], [8.285, 1.115, 10.614], [0.116, 1.296, 9.232], [2.878, 2.169, 11.917], [5.944, 7.46, 8.198], [6.15, 8.318, 6.818], [4.187, 10.274, 11.885], [10.338, 7.159, 12.23], [10.186, 8.189, 9.502], [2.537, 0.498, 9.95], [8.635, 5.38, 7.934], [1.447, 2.0, 6.065], [6.552, 9.963, 10.852], [6.106, 1.844, 10.952], [7.146, 5.373, 15.867], [9.719, 4.165, 11.823], [2.125, 3.625, 11.752], [1.71, 0.561, 5.344], [4.289, 3.132, 9.582], [5.623, 7.983, 12.502], [3.375, 7.465, 6.302], [9.518, 6.581, 5.724], [7.217, 3.422, 13.623], [7.717, 8.217, 6.398], [4.298, 5.768, 9.66], [3.365, 7.484, 7.927], [2.111, 4.739, 6.448], [1.174, 9.458, 13.804], [8.258, 4.146, 8.909], [6.875, 0.624, 7.459], [3.033, 4.495, 7.743], [9.944, 7.774, 8.012], [6.962, 1.823, 13.714], [0.54, 3.242, 11.918], [5.924, 9.937, 6.911], [8.842, 2.826, 8.157], [9.742, 9.564, 10.049], [4.935, 7.755, 5.847], [0.576, 4.932, 6.946], [10.242, 9.147, 5.818], [0.897, 7.978, 13.116], [9.203, 0.507, 9.443], [5.793, 2.65, 9.587], [5.98, 1.523, 8.451], [0.311, 7.251, 10.573], [5.232, 9.138, 11.409], [9.07, 4.336, 10.308], [8.861, 7.75, 12.386], [1.67, 0.915, 8.674], [10.326, 1.927, 6.188], [8.086, 10.448, 8.304], [2.104, 4.189, 10.183], [1.742, 10.356, 12.556], [4.933, 1.079, 19.984], [5.686, 3.702, 18.894], [1.373, 4.714, 23.651], [1.239, 5.66, 17.604], [8.378, 6.159, 22.121], [7.177, 10.022, 13.477], [8.018, 8.409, 15.492], [9.914, 7.831, 19.496], [8.336, 0.605, 15.257], [2.774, 10.438, 17.583], [6.622, 2.323, 21.646], [9.991, 2.293, 19.52], [1.367, 2.27, 23.589], [6.041, 8.335, 17.58], [3.122, 3.566, 23.228], [3.735, 4.857, 15.452], [6.623, 3.573, 23.232], [5.148, 2.243, 16.474], [4.876, 9.965, 23.648], [1.134, 9.211, 17.308], [10.12, 7.566, 21.63], [3.289, 7.148, 19.458], [8.172, 8.906, 18.913], [4.446, 8.862, 19.698], [7.592, 9.55, 16.996], [7.396, 8.063, 13.673], [6.626, 10.293, 21.835], [8.379, 9.971, 23.646], [6.661, 2.064, 19.501], [3.126, 5.037, 21.836], [5.911, 5.276, 16.966], [6.251, 8.201, 19.607], [10.123, 10.292, 21.824], [8.218, 3.508, 19.277], [3.121, 2.316, 21.64], [1.315, 6.583, 19.902], [4.876, 0.908, 22.126], [10.126, 8.82, 23.214], [1.374, 0.904, 22.113], [10.115, 2.32, 21.634], [3.165, 5.43, 18.244], [7.45, 3.948, 15.15], [8.234, 6.428, 19.925], [8.374, 2.278, 23.598], [4.876, 6.156, 22.125], [8.412, 1.075, 20.023], [3.128, 8.818, 23.218], [6.636, 7.571, 21.639], [3.13, 7.564, 21.636], [3.128, 10.289, 21.828], [4.87, 4.717, 23.656], [2.698, 7.92, 17.737], [6.829, 1.019, 17.721], [1.376, 7.523, 23.584], [0.537, 9.39, 19.163], [4.308, 3.94, 17.237], [7.205, 5.127, 18.701], [8.386, 7.527, 23.596], [6.625, 5.044, 21.842], [0.351, 4.018, 18.724], [8.374, 0.912, 22.119], [1.375, 6.151, 22.117], [3.042, 1.111, 19.161], [4.869, 2.274, 23.602], [1.255, 1.276, 20.037], [4.881, 7.524, 23.594], [8.376, 4.721, 23.653], [10.125, 5.038, 21.832], [5.27, 6.39, 19.808], [6.631, 8.821, 23.224], [10.122, 3.567, 23.224], [1.377, 9.965, 23.639], [9.544, 10.415, 15.296], [0.431, 3.256, 17.48], [7.476, 0.654, 14.119], [10.235, 10.176, 14.155], [2.876, 4.743, 12.589], [9.849, 9.966, 16.551], [0.904, 3.981, 16.475], [0.024, 7.335, 17.663], [6.962, 0.768, 10.874], [6.012, 4.165, 12.9], [6.724, 6.341, 14.612], [5.768, 10.438, 16.011], [1.844, 6.319, 15.827], [4.644, 5.661, 13.39], [3.119, 6.12, 15.477], [3.064, 2.733, 18.227], [10.468, 1.981, 17.596], [3.926, 7.154, 15.007], [5.859, 1.145, 16.682], [4.13, 8.935, 16.308]]}, "structure_after_r2SCAN": {"cell_angstrom": [10.5, 10.5, 29.0], "elements": "Si O Si O O O O O O Si O O O O Si Si O Si O Si O O O O Si O Si Si O O Si O O Si Si Si O O O Si O Si O O O Si Si Si Si O O O O O O O O O O O Si Si O O Si O O Si O O O O O O O Hf Hf O O Hf O O O Hf O O Hf O Hf O O Hf O Hf O O Hf Hf O O Hf O O Hf O O O O Hf Hf Hf O O O O O Hf O Hf O O O O O O O O Hf Hf O O O Hf Hf Hf O O O O O O Hf Hf O B B B O O O O O B O O O O Sm B O O O B Sm", "tags": "00010100001101010001111001111001111101100101001000011001000111011110001111212111112121212121211111221211212122221112212222211211122122121222122211111111111111111111", "positions_angstrom": [[9.522, 5.212, 6.566], [1.116, 10.161, 7.777], [8.882, 2.516, 6.559], [1.674, 9.712, 15.016], [2.77, 6.05, 5.734], [8.466, 3.521, 12.75], [8.828, 3.955, 5.782], [6.67, 3.954, 9.132], [2.35, 8.626, 5.852], [1.227, 9.735, 6.187], [8.022, 5.99, 16.863], [10.022, 5.635, 12.505], [7.623, 1.512, 6.292], [4.4, 8.387, 10.116], [9.323, 7.994, 6.506], [3.385, 4.436, 9.302], [2.025, 3.406, 5.471], [4.542, 7.228, 9.017], [2.175, 1.933, 7.522], [2.735, 0.685, 11.566], [8.278, 1.06, 10.632], [0.113, 1.281, 9.243], [2.773, 2.247, 11.904], [5.944, 7.46, 8.198], [6.15, 8.318, 6.818], [4.093, 10.366, 11.872], [10.156, 7.191, 12.22], [10.135, 8.135, 9.52], [2.582, 0.554, 9.911], [8.635, 5.38, 7.934], [1.447, 2.0, 6.065], [6.42, 10.009, 10.633], [6.13, 1.88, 10.946], [6.957, 5.699, 15.672], [9.587, 4.2, 11.859], [2.009, 3.69, 11.703], [1.71, 0.561, 5.344], [4.286, 3.144, 9.581], [5.522, 8.15, 12.397], [3.375, 7.465, 6.302], [9.518, 6.581, 5.724], [7.013, 3.648, 13.483], [7.717, 8.217, 6.398], [4.266, 5.778, 9.68], [3.365, 7.484, 7.927], [2.111, 4.739, 6.448], [0.889, 9.63, 13.622], [8.258, 4.146, 8.909], [6.875, 0.624, 7.459], [3.033, 4.495, 7.743], [9.944, 7.774, 8.012], [6.497, 2.124, 13.653], [0.436, 3.326, 11.906], [5.924, 9.937, 6.911], [8.842, 2.826, 8.157], [9.757, 9.538, 10.032], [4.935, 7.755, 5.847], [0.576, 4.932, 6.946], [10.242, 9.147, 5.818], [0.689, 8.095, 13.046], [9.203, 0.481, 9.459], [5.79, 2.661, 9.584], [5.98, 1.523, 8.451], [0.197, 7.156, 10.581], [5.12, 9.264, 11.294], [9.025, 4.379, 10.314], [8.705, 7.862, 12.231], [1.67, 0.915, 8.674], [10.326, 1.927, 6.188], [8.086, 10.448, 8.304], [2.034, 4.152, 10.101], [1.554, 10.431, 12.36], [4.598, 1.57, 19.72], [5.327, 4.188, 18.668], [1.021, 5.225, 23.39], [0.912, 6.137, 17.334], [8.026, 6.67, 21.86], [6.958, 10.366, 13.148], [7.768, 8.857, 15.3], [9.6, 8.298, 19.249], [8.102, 0.97, 14.932], [2.461, 10.894, 17.37], [6.27, 2.834, 21.384], [9.647, 2.799, 19.261], [1.015, 2.781, 23.327], [5.813, 8.784, 17.316], [2.77, 4.077, 22.966], [3.442, 5.282, 15.218], [6.271, 4.084, 22.97], [4.851, 2.705, 16.232], [4.524, 10.476, 23.387], [0.835, 9.672, 17.1], [9.768, 8.077, 21.369], [2.972, 7.593, 19.21], [7.878, 9.431, 18.69], [4.145, 9.306, 19.388], [7.339, 10.051, 16.79], [7.278, 8.383, 13.507], [6.274, 10.804, 21.573], [8.027, 10.482, 23.384], [6.321, 2.556, 19.253], [2.774, 5.548, 21.575], [5.657, 5.65, 16.681], [5.965, 8.664, 19.348], [9.771, 10.803, 21.563], [7.862, 4.021, 19.098], [2.769, 2.827, 21.379], [0.978, 7.06, 19.647], [4.524, 1.418, 21.864], [9.774, 9.331, 22.953], [1.022, 1.415, 21.852], [9.763, 2.831, 21.373], [2.843, 5.873, 17.992], [7.251, 4.263, 14.976], [7.857, 6.967, 19.658], [8.023, 2.789, 23.336], [4.524, 6.666, 21.863], [8.07, 1.577, 19.766], [2.776, 9.329, 22.957], [6.284, 8.082, 21.378], [2.778, 8.075, 21.374], [2.776, 10.8, 21.566], [4.518, 5.228, 23.395], [2.356, 8.337, 17.504], [6.553, 1.513, 17.467], [1.024, 8.034, 23.322], [0.206, 9.864, 18.939], [3.983, 4.387, 17.022], [6.851, 5.606, 18.485], [8.034, 8.038, 23.335], [6.273, 5.555, 21.581], [0.004, 4.516, 18.45], [8.022, 1.422, 21.858], [1.023, 6.662, 21.856], [2.702, 1.592, 18.929], [4.517, 2.784, 23.34], [0.901, 1.784, 19.765], [4.529, 8.035, 23.333], [8.024, 5.232, 23.391], [9.773, 5.549, 21.57], [4.964, 6.853, 19.527], [6.279, 9.332, 22.963], [9.77, 4.078, 22.962], [1.025, 10.476, 23.377], [9.258, 10.706, 14.992], [0.015, 3.767, 17.187], [7.152, 0.974, 13.888], [9.914, 10.314, 13.859], [2.714, 4.878, 12.457], [9.585, 10.399, 16.279], [0.489, 4.497, 16.18], [-0.298, 7.813, 17.407], [6.935, 0.767, 10.849], [5.983, 4.488, 12.616], [6.614, 6.67, 14.406], [5.552, 10.92, 15.734], [1.571, 6.769, 15.563], [4.504, 5.975, 13.162], [2.837, 6.551, 15.204], [2.706, 3.173, 17.936], [10.027, 2.502, 17.305], [3.668, 7.56, 14.721], [5.596, 1.626, 16.417], [3.867, 9.38, 16.067]]}, "notes_on_the_results": {"known_limit": "Where our DFT code holds a lanthanide's 4f shell in the core, it uses pslibrary's PAW files with an added f projector. That projector was set by agreement with VASP, so a repeat in VASP isn't wholly independent. "}, "run_times": ["melt and quench of 2 cells with the learned potential PET-MAD, 64 runs (164 atoms): 2,184 to 7,458 s each on 4 vCPUs (AMD EPYC, Intel Xeon).", "r²SCAN relaxation in our DFT code, 128 runs (164 atoms): 127 to 865 s each on 16 vCPUs (AMD EPYC, Intel Xeon).", "HSE06 single point in our DFT code, 4 runs (164 atoms): 640 to 742 s each on 16 vCPUs (AMD EPYC, Intel Xeon)."]}